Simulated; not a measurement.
{"formula": "Sr6YMn(BO3)6", "space_group": "P-1", "property": "dielectric response", "method": {"name": "r²SCAN+U (U = 1.7 eV on Mn) finite displacements for the vibrations and the Born charges, by forces and Berry phases, and HSE06 perturbation theory for the electronic permittivity, at 0 K, in its magnetic order", "program": "dft", "known_error": "In our tests of this method on magnetic insulators in which HSE06 gave a value, most of them with a U, the electronic permittivity was typically 5% from the measured one (12 crystals, whose mean errors reached 10%), and the static one typically 7% (15, many measured at room temperature, whose mean errors reached 21%)."}, "notes": ["Perturbation theory here doesn't take r²SCAN with spin, so the electronic permittivity is HSE06's, on the same structure.", "The indices and the reflectance, at normal incidence, hold well below the gap and above the vibrations, and the polarisability is by Clausius and Mossotti's relation. A single permittivity is a mean over directions, and the single index and the reflectance follow from the mean electronic permittivity. The principal indices are listed lowest first, and the birefringence is their spread.", "Tensors have x along a and y in the plane of a and b, and a Born tensor is that of the atom at its site's listed position, with a row for each direction of the field. An element's sites are numbered in the structure's order.", "The listed frequencies are harmonic, at Γ and transverse, with each degenerate set given once. Stability away from Γ wasn't calculated.", "The remaining notes are on the crystal's structure and ground state.", "In our tests on oxides, the gap in r²SCAN with a U missed measured ones by 0.5 eV on average, and was about as often too wide as too narrow.", "r²SCAN+U can choose the wrong magnetic order, or give one to a crystal that really has none.", "With a U, an order of the d orbitals can distort a crystal far more than it really does."], "caution": "Some of these results are doubtful; see the notes after them.", "values": {"static_permittivity": 10.5, "electronic_permittivity": 3.08, "ionic_permittivity": 7.42, "refractive_index": 1.75, "principal_refractive_indices": [1.724, 1.75, 1.787], "birefringence": 0.063, "reflectance_below_the_gap": 0.075, "electronic_polarisability_Å3_per_formula_unit": 38.5, "static_permittivity_tensor": [[10.4, 0, -0.1], [0, 10.2, 0], [-0.1, 0, 10.9]], "electronic_permittivity_tensor": [[3.08, 0.04, 0.08], [0.04, 3.12, 0.05], [0.08, 0.05, 3.03]], "born_charges_e": [{"site": "Sr1", "mean": 2.53, "tensor": [[2.62, 0.1, -0.23], [0.32, 2.38, -0.14], [-0.05, -0.11, 2.59]]}, {"site": "Sr2", "mean": 2.52, "tensor": [[2.34, -0.18, 0.12], [-0.19, 2.74, -0.11], [-0.1, -0.18, 2.47]]}, {"site": "Sr3", "mean": 2.52, "tensor": [[2.74, -0.11, -0.1], [-0.24, 2.53, -0.06], [-0.02, 0.07, 2.29]]}, {"site": "Y", "mean": 3.75, "tensor": [[3.53, 0.46, 0.25], [0.16, 3.7, 0.48], [0.34, 0.21, 4.01]]}, {"site": "Mn", "mean": 3.11, "tensor": [[3.19, 0.32, 0.12], [0.07, 3.24, 0.15], [0.27, 0.1, 2.9]]}, {"site": "B1", "mean": 2.12, "tensor": [[2.0, 0.2, 1.4], [-0.13, 2.63, 0.1], [1.04, 0.46, 1.73]]}, {"site": "B2", "mean": 2.17, "tensor": [[1.14, 0.72, -0.12], [0.88, 2.65, 0.68], [-0.37, 0.14, 2.72]]}, {"site": "B3", "mean": 2.0, "tensor": [[2.61, -0.21, 0.02], [0.04, 1.01, 0.79], [0.11, 0.86, 2.4]]}, {"site": "O1", "mean": -1.94, "tensor": [[-1.68, -0.07, 0.02], [0.13, -2.28, -0.32], [0.1, -0.36, -1.86]]}, {"site": "O2", "mean": -1.94, "tensor": [[-2.2, 0.43, -0.65], [0.33, -1.88, 0.29], [-0.4, 0.23, -1.73]]}, {"site": "O3", "mean": -1.96, "tensor": [[-2.33, -0.35, -0.13], [-0.33, -1.89, -0.06], [-0.21, -0.08, -1.66]]}, {"site": "O4", "mean": -1.96, "tensor": [[-1.65, -0.33, 0.14], [-0.6, -2.51, 0.26], [0.2, 0.29, -1.71]]}, {"site": "O5", "mean": -1.87, "tensor": [[-2.34, -0.47, -0.78], [-0.25, -1.39, -0.17], [-0.79, -0.32, -1.89]]}, {"site": "O6", "mean": -1.96, "tensor": [[-1.73, 0.05, -0.13], [0.08, -1.65, -0.13], [-0.12, 0.15, -2.51]]}, {"site": "O7", "mean": -1.88, "tensor": [[-1.26, -0.45, -0.09], [-0.28, -2.64, -0.82], [-0.03, -0.58, -1.74]]}, {"site": "O8", "mean": -1.89, "tensor": [[-2.06, 0.3, 0.44], [0.18, -1.6, -0.18], [0.48, -0.34, -2.0]]}, {"site": "O9", "mean": -1.89, "tensor": [[-1.56, -0.02, -0.1], [-0.04, -1.56, -0.44], [-0.15, -0.37, -2.54]]}], "infrared_active_frequencies_cm-1": [97, 100, 106, 113, 123, 124, 150, 155, 157, 166, 178, 184, 192, 195, 210, 217, 219, 229, 237, 248, 260, 276, 291, 298, 303, 328, 340, 363, 370, 404, 575, 579, 589, 591, 620, 630, 734, 747, 756, 923, 933, 937, 1176, 1202, 1224, 1296, 1307, 1321], "permittivity_that_each_adds": [0.12, 0.13, 0.26, 0.52, 0.07, 0.35, 0.39, 0.42, 0.12, 0.28, 0.14, 0.04, 0.89, 0.61, 0.36, 0.27, 0.11, 0.08, 0.17, 0.13, 0.13, 0.48, 0.02, 0.04, 0.14, 0.1, 0.11, 0.02, 0.27, 0.09, 0.01, 0.0, 0.0, 0.0, 0.0, 0.0, 0.04, 0.04, 0.02, 0.0, 0.0, 0.0, 0.22, 0.03, 0.04, 0.09, 0.06, 0.01], "other_optical_frequencies_cm-1": [92, 100, 105, 110, 131, 136, 147, 151, 166, 171, 187, 193, 200, 205, 211, 216, 226, 238, 249, 254, 270, 286, 296, 333, 335, 349, 428, 572, 577, 589, 594, 602, 610, 750, 762, 773, 924, 927, 939, 1157, 1210, 1268, 1311, 1312, 1318], "highest_polar_longitudinal_frequency_cm-1": 1364}, "structure": {"cell": {"a": 7.629, "b": 7.636, "c": 7.786, "alpha": 104.65, "beta": 105.67, "gamma": 105.36}, "sites": [["Sr", "2i", 0.1648, 0.2639, 0.6536], ["Sr", "2i", 0.2703, 0.6494, 0.1625], ["Sr", "2i", 0.3487, 0.8311, 0.7356], ["Y", "1a", 0, 0, 0], ["Mn", "1h", 0.5, 0.5, 0.5], ["B", "2i", 0.0518, 0.3743, 0.2978], ["B", "2i", 0.2968, 0.0498, 0.3782], ["B", "2i", 0.3793, 0.2985, 0.0398], ["O", "2i", 0.008, 0.819, 0.7219], ["O", "2i", 0.0679, 0.5523, 0.8009], ["O", "2i", 0.183, 0.2779, 0.985], ["O", "2i", 0.2015, 0.9302, 0.4528], ["O", "2i", 0.2345, 0.5003, 0.4315], ["O", "2i", 0.2786, 0.9899, 0.1892], ["O", "2i", 0.4284, 0.2346, 0.4993], ["O", "2i", 0.442, 0.1862, 0.9215], ["O", "2i", 0.4926, 0.5627, 0.7892]], "relaxed_in": "r²SCAN+U (U = 1.7 eV on Mn)", "starting_structure": "a calculated one from the Materials Cloud three-dimensional crystals database, as copied in the data set Massive Atomic Diversity"}, "ground_state": {"method": "r²SCAN+U", "program": "dft", "energy_above_hull_meV_per_atom": 0, "magnetic_order": "ferromagnetic", "kind_of_order_is_decided_in_this_method": false}, "notes_on_the_results": {"notes": ["Of the 7.42 that the ions add to the mean permittivity, 0.89 comes from the vibration at 192 cm⁻¹ (kinetic energy 65% O and 24% Sr) and 0.61 from that at 195 cm⁻¹ (49% O and 38% Sr). The lowest vibration that adds 0.1 or more is at 97 cm⁻¹ (71% Sr, 16% O and 11% Y), and adds 0.12. The polar vibrations' mean frequency, weighted by what each adds and taken over inverse squares, is 172 cm⁻¹.", "The lowest optical vibration's kinetic energy is 85% Sr and 14% O, and the highest one's 73% B and 27% O.", "Where the gap without exact exchange is narrow or closed, as it is here, HSE06's electronic permittivity can be far off.", "The structure's symmetry forbids piezoelectricity.", "For comparison, the crystal was relaxed again and calculated wholly in PBEsol, with a U of 3.9 eV on Mn. Its volume there is 1.6% smaller. That gives a mean electronic permittivity of 3.51 and a static one of 11.7, with the lowest vibration at 89 cm⁻¹. That relaxation, and any run in PBEsol with phonons or Berry phases, count in this record's times, but not in its values.", "The remaining notes are on the crystal's structure and ground state.", "The crystal's relaxation began in space group R-3 with 32 atoms in the primitive cell, and didn't keep that symmetry.", "The magnetic order is undecided, since the lowest states are too close to rank with confidence. The spins lie 7.6 Å or more apart and hardly couple, so they would be paramagnetic at all but the lowest temperatures.", "The gap depends on the order: in r²SCAN+U and on the same k-points, another state, with opposed spins and no net moment, has a gap that is 0.07 eV wider."]}, "run_times": {"this_property": ["r²SCAN+U finite-difference Γ-point phonons with their ground state (32 atoms, 4×4×4 k-mesh, spin-polarised): 89 min on 16 vCPUs (AMD EPYC).", "r²SCAN+U single point with Berry-phase polarisation, 97 runs (32 atoms, 5×5×5 k-mesh, spin-polarised): 4.0 to 8.8 min each on 16 vCPUs, summing to 8.5 h.", "HSE06 single point (32 atoms, 3×3×3 k-mesh, spin-polarised): 12 min on 16 vCPUs (AMD EPYC).", "HSE06 DFPT permittivity and Born charges with their ground state (32 atoms, 3×3×3 k-mesh, spin-polarised): 26 min on 32 vCPUs (AMD EPYC).", "PBEsol+U single point, 2 runs (32 atoms, 3×3×3 k-mesh, spin-polarised): 10 to 11 s each on 16 vCPUs (AMD EPYC).", "PBEsol+U search for the lowest filling of the orbitals (32 atoms, 8 k-points, spin-polarised, light settings): 14 s on 4 vCPUs (AMD EPYC).", "PBEsol+U relaxation, 2 runs (32 atoms, spin-polarised): 29 s (3×3×3 k-mesh, 9 steps) and 40 s (120 k-points, 2 steps) on 16 vCPUs (AMD EPYC).", "PBEsol+U single point with band energies, 3 runs (32 atoms, 120 k-points, spin-polarised): from 34 s (bands at 30 k-points) to 74 s (bands at 125 k-points) on 16 vCPUs (AMD EPYC), summing to 2.6 min.", "PBEsol+U DFPT Γ-point phonons, permittivity and Born charges with their ground state (32 atoms, 4×4×4 k-mesh, 4×4×4 k-mesh for the field's response in a reduced basis, spin-polarised): 2.0 h on 16 vCPUs (AMD EPYC).", "Together these used 210 vCPU-hours."]}}